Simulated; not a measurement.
{"formula": "PbMoO4", "space_group": "I4_1/a", "property": "relaxed structure and ground state", "method": {"name": "MS2", "program": "VASP 6.6.1", "in_general": "The crystal is relaxed with density functional theory in VASP, a plane-wave PAW code, using MS2, a meta-GGA functional, with spin. DFT starts from a learned potential's guess (PET-MAD or PET-OMat) where that lies near the starting structure, and from the starting structure too where the guess goes far. A few collinear magnetic orders are tried wherever a moment survives, and the relaxation keeps the starting symmetry unless such an order lowers it. All this is at 0 K, for perfectly ordered crystals, without zero-point energy, spin–orbit coupling, a Hubbard U or long-range dispersion forces. VASP gives the energies, forces and stresses, and our own optimiser moves the atoms and the cell, with the stress corrected for the finite cutoff. In our tests, runs on one structure settled in states up to 0.17 eV per atom apart, and volumes were up to 8% too small.", "caveats": ["Spin–orbit coupling, which is left out, may narrow this gap. In our tests on 186 insulators with lead, pooled over methods from PBE and r²SCAN to hybrids and G₀W₀, it took 0.3 eV off the gap in the median, and up to 1.4."]}, "structure": {"origin_choice": 2, "cell": {"a": 5.438, "c": 12.023}, "sites": [["Pb", "4a", 0, 0.25, 0.125], ["Mo", "4b", 0, 0.25, 0.625], ["O", "16f", 0.1403, 0.0163, 0.7066]], "relaxed_in": "MS2", "starting_structure": "a measured one from the Crystallography Open Database", "before_relaxation": {"space_group": "I4_1/a", "origin_choice": 2, "cell": {"a": 5.431, "c": 12.106}, "sites": [["Pb", "4a", 0, 0.25, 0.125], ["Mo", "4b", 0, 0.25, 0.625], ["O", "16f", 0.1366, 0.0148, 0.7061]]}}, "values": {"volume_Å3_per_atom": 14.81, "density_g_per_cm3": 6.86, "formation_energy_eV_per_atom": -1.801, "band_gap_eV": 2.75, "least_direct_gap_eV": 2.89, "magnetic_order": "none"}, "measured": ["Measured at an unlisted temperature: a = 5.431 Å and c = 12.106 Å (Leciejewicz, Zeitschrift für Kristallographie 121, 158, 1965; COD 9008105). The relaxed volume is 0.4% smaller. In the measured cell, the relaxed fractional coordinates put every atom within 0.03 Å of its measured place."], "notes_on_the_results": {"notes": ["Relaxed PbMoO₄: space group I4_1/a, 12 atoms in the primitive cell, 14.81 Å³ per atom, 6.86 g/cm³", "Neighbours: Pb has 8 O (4 at 2.60 and 4 at 2.62 Å) [PbO₈ triangular dodecahedron]. Mo has 4 O at 1.78 Å [MoO₄ tetrahedron]. O has 1 Mo at 1.78 Å and 2 Pb at 2.60 and 2.62 Å. The shortest Pb–Mo distance is 3.85 Å.", "Formation energy: −1.801 eV per atom, from fcc Pb (space group Fm-3m), bcc Mo (space group Im-3m) and O₂ molecules.", "Magnetism: no moments survive from a start with parallel spins.", "Band gap (MS2): 2.75 eV, indirect, from a point near k = (0.33, 0.41, 0) to a point near k = (0.48, 0.03, 0). The least direct gap is 2.89 eV, at a point near k = (0.47, 0.01, 0). Spin–orbit coupling, which is left out, may narrow this gap. In our tests on 186 insulators with lead, pooled over methods from PBE and r²SCAN to hybrids and G₀W₀, it took 0.3 eV off the gap in the median, and up to 1.4. Here k is in the reciprocal axes of the conventional cell."]}, "run_times": {"this_calculation": ["VASP, MS2 single point (12 atoms, 32 k-points, spin-polarised, light settings): 1.8 min on 4 vCPUs (AMD EPYC).", "The learned potential PET-OMat, finite-difference Hessian to precondition DFT's relaxation, 2 runs (12 atoms): 10 to 18 s each on 4 vCPUs (AMD EPYC).", "VASP, MS2 relaxation (12 atoms, 32 k-points, 4 steps): 5.5 min on 4 vCPUs (AMD EPYC).", "VASP, MS2 relaxation (12 atoms, 128 k-points, 3 steps): 2.9 min on 16 vCPUs (AMD EPYC).", "VASP, MS2 single point with band energies (12 atoms, 75 k-points, bands at 86 k-points): 15 min on 4 vCPUs (AMD EPYC).", "Together these used 2.3 vCPU-hours."]}}